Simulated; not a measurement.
{"material": "amorphous As₄₀Ge₂₀Te₄₀", "family": "selector and phase-change alloys", "design": {"base": "Ge", "second": "Te", "second_percent": 40, "third": "As", "third_percent": 40, "fourth": null, "fourth_percent": 0}, "nominal_atomic_percent": {"As": 40.0, "Ge": 20.0, "Te": 40.0}, "method": "One cell of this glass, which learned potentials quenched from the melt and DFT then relaxed. One cell's values scatter about the glass's. The melts were cooled under a load, which was chosen to bring six trial glasses near their measured densities. So fast a quench leaves more disorder than a real glass has, and the composition may really crystallise or unmix. VASP then calculated the cells in r²SCAN+rVV10 at one k-point, without spin. A cell counts as relaxed if no force is over 0.15 eV/Å. A learned potential proposes how the ions follow a strain or a field, and directions in which it slides are pinned. That can leave one cell's modulus a fifth too high. The moduli are Voigt's averages, an upper bound. Neighbours are counted within 0.4 Å of the sum of their covalent radii but not across four-membered rings, and their means are over the atoms. The mean bond length averages each kind of bond's median. The formation energy is from the elements' crystals and molecules, whose runs had their own cutoff and k-meshes, with no correction. The electrons' responses are plain r²SCAN's. The spectrum is of independent electrons on a finer mesh, with the empty bands raised by HSE06's shift. Tauc's line is fitted where α is 100,000 to 400,000 per cm. The index is at 1550 nm, from that spectrum alone. The index leaves out the defects' absorption, below the Tauc gap or under 0.25 eV in r²SCAN. A nearly gapless cell's index can be a fifth from the others'.", "check_against_measurements": {"summary": "Against measurements on chalcogenide films and glasses, this method's mean error, and its root-mean-square error in a change, were: density 3% low and 4% (32 cases, and 1 with no value); Young's modulus 14% low and 20% (32 cases); index 7% high and 11% (18 cases); dielectric constant κ 4% high and 24% (8 cases, and 2 with no value); Tauc gap 22% low and 29% (27 cases). Over amorphous materials of all sorts, they were 1% high and 2% for 50 bond lengths, and 1% high and 13% for 53 coordination numbers. Between like materials the Tauc gap did no better than predicting no change. There were too few cases to judge dielectric constant κ. No formation energy or thermal conductivity was compared.", "properties": {"density": {"bar": "met", "least_change_taken_as_resolved": "10%"}, "Young's modulus": {"bar": "missed, with an error in a change of 20%, against a bar of 13% and 44% for predicting no change", "least_change_taken_as_resolved": "22%"}, "refractive index": {"bar": "missed, with an error in a change of 11%, against a bar of 3.5% and 22% for predicting no change", "least_change_taken_as_resolved": "13%"}, "mean bond length": {"bar": "missed, with an error in a change of 2.7% among films, against a bar of 2% and 22% for predicting no change", "least_change_taken_as_resolved": "4%"}, "mean coordination number": {"bar": "missed, with an error in a change of 13% (15% among films), against a bar of 10% and 69% for predicting no change", "least_change_taken_as_resolved": "17%"}}, "failed": {"Tauc gap, between like materials": "an error in a change of 29%, against a bar of 9% and 24% for predicting no change"}}, "atoms_in_the_cell": {"As": 40, "Ge": 20, "Te": 40}, "density_g_per_cm3": 5.197, "youngs_modulus_gpa": 24.447, "mean_coordination": 2.82, "mean_bond_length_angstrom": 2.583, "formation_energy_ev_per_atom": 0.079, "static_dielectric_constant": 18.431, "refractive_index": 4.17, "tauc_gap_ev": 0.69, "bulk_modulus_gpa": 19.323, "shear_modulus_gpa": 9.482, "electronic_dielectric_constant": 13.54, "hse06_gap_between_levels_at_gamma_ev": 0.812, "failures": [], "structure_from_the_learned_potential": {"cubic_cell_side_angstrom": 14.484, "positions_angstrom": {"As": [[1.988, 6.18, 3.247], [1.653, 8.931, 10.781], [7.919, 0.449, 8.712], [2.445, 11.921, 13.37], [13.382, 12.781, 5.482], [6.914, 12.666, 9.101], [3.498, 14.176, 7.637], [8.537, 6.349, 9.139], [8.806, 10.645, 2.623], [13.108, 2.181, 4.137], [13.488, 11.513, 1.004], [4.145, 8.102, 13.99], [4.718, 13.617, 9.75], [11.3, 7.282, 11.396], [2.752, 1.976, 4.1], [6.851, 10.161, 14.078], [7.859, 12.736, 11.424], [12.146, 4.174, 8.833], [0.73, 0.861, 0.77], [9.416, 8.941, 11.393], [13.08, 2.734, 10.603], [11.889, 4.854, 13.581], [1.203, 12.09, 2.011], [8.872, 11.439, 0.269], [6.644, 14.305, 2.442], [7.824, 7.294, 4.321], [2.617, 5.757, 5.598], [0.914, 3.294, 0.843], [0.639, 4.685, 6.668], [5.935, 13.39, 12.874], [11.665, 3.039, 0.753], [2.232, 3.716, 8.298], [10.312, 3.584, 12.184], [12.073, 13.266, 1.97], [2.654, 11.245, 10.984], [7.156, 2.421, 14.391], [8.934, 0.454, 10.978], [0.925, 13.307, 4.167], [4.422, 2.823, 5.712], [13.943, 0.253, 2.83]], "Ge": [[3.887, 8.199, 11.556], [0.695, 2.178, 9.413], [8.489, 4.362, 13.658], [4.539, 10.866, 3.543], [11.952, 10.686, 9.781], [13.485, 3.708, 2.25], [9.482, 3.704, 6.197], [0.279, 11.291, 6.919], [10.252, 7.258, 7.564], [0.703, 2.546, 5.432], [5.816, 1.35, 12.526], [8.089, 12.737, 3.703], [6.009, 6.192, 5.699], [10.406, 5.209, 10.326], [7.365, 9.188, 5.816], [7.504, 13.479, 0.306], [2.237, 9.622, 14.28], [6.448, 9.984, 2.053], [2.559, 3.868, 2.528], [8.358, 8.294, 13.543]], "Te": [[4.568, 5.998, 10.32], [12.906, 1.006, 14.0], [0.049, 0.766, 7.303], [14.019, 4.719, 12.038], [1.804, 9.558, 2.372], [9.922, 14.102, 4.926], [9.261, 0.858, 0.009], [14.401, 8.858, 6.053], [5.127, 10.322, 10.772], [10.721, 2.185, 7.866], [5.744, 1.629, 9.79], [8.434, 2.116, 4.36], [5.565, 0.44, 6.122], [2.917, 11.686, 6.741], [12.394, 8.004, 9.095], [1.848, 5.774, 9.799], [3.374, 2.287, 12.894], [5.841, 8.351, 7.682], [4.472, 4.375, 0.77], [1.921, 0.565, 11.037], [14.367, 12.455, 13.072], [14.277, 11.826, 9.452], [0.305, 8.436, 12.961], [10.11, 7.725, 0.926], [10.979, 5.751, 5.54], [11.175, 10.67, 12.284], [2.708, 8.232, 6.534], [6.484, 11.68, 5.499], [7.384, 4.605, 7.546], [13.831, 6.181, 3.0], [10.414, 12.238, 8.339], [9.172, 5.22, 1.593], [2.523, 6.045, 14.059], [6.919, 6.24, 12.792], [4.256, 13.257, 2.36], [5.919, 7.466, 2.564], [9.849, 9.617, 6.54], [6.027, 3.896, 3.933], [11.323, 14.132, 10.273], [12.111, 11.236, 3.778]]}}, "structure_relaxed_by_dft": {"cubic_cell_side_angstrom": 14.506, "positions_angstrom": {"As": [[1.882, 6.221, 3.241], [1.725, 9.08, 10.747], [7.921, 0.604, 8.685], [2.623, 11.943, 13.574], [13.367, 12.719, 5.556], [7.021, 12.775, 9.004], [3.425, 14.14, 7.6], [8.82, 6.428, 8.836], [8.825, 10.622, 2.525], [12.942, 2.195, 4.192], [13.57, 11.572, 0.947], [4.222, 8.119, 13.952], [4.787, 13.654, 9.661], [11.339, 7.299, 11.578], [2.567, 1.979, 4.118], [6.822, 10.131, 14.033], [7.913, 12.789, 11.352], [12.141, 4.281, 8.851], [0.624, 0.93, 0.821], [9.507, 8.972, 11.402], [13.044, 2.731, 10.591], [11.756, 4.848, 13.63], [1.228, 12.115, 2.063], [8.853, 11.41, 0.186], [6.706, 14.311, 2.343], [7.798, 7.248, 4.283], [2.584, 5.737, 5.576], [0.775, 3.361, 0.904], [0.486, 4.818, 6.603], [5.93, 13.414, 12.763], [11.566, 3.013, 0.777], [2.094, 3.872, 8.252], [10.237, 3.598, 12.137], [12.031, 13.21, 1.976], [2.748, 11.37, 11.148], [7.106, 2.41, 14.371], [9.019, 0.485, 10.929], [0.838, 13.362, 4.205], [4.31, 2.755, 5.724], [13.832, 0.27, 2.881]], "Ge": [[3.938, 8.252, 11.493], [0.669, 2.263, 9.422], [8.411, 4.366, 13.601], [4.615, 10.923, 3.584], [12.205, 10.648, 9.994], [13.36, 3.747, 2.314], [9.266, 3.535, 6.151], [0.333, 11.299, 6.992], [10.94, 6.788, 7.323], [0.538, 2.625, 5.451], [5.795, 1.367, 12.476], [8.169, 12.727, 3.639], [5.962, 6.237, 5.818], [10.416, 5.317, 10.35], [7.678, 9.128, 5.873], [7.477, 13.442, 0.195], [2.261, 9.599, 14.334], [6.441, 10.031, 2.005], [2.443, 3.894, 2.577], [8.364, 8.281, 13.51]], "Te": [[4.529, 6.013, 10.242], [12.894, 1.027, 13.983], [14.447, 0.861, 7.332], [13.953, 4.609, 12.173], [1.831, 9.578, 2.441], [10.012, 14.107, 4.856], [9.21, 0.866, 14.402], [14.392, 8.818, 6.325], [5.136, 10.384, 10.605], [10.672, 2.276, 7.934], [5.674, 1.685, 9.72], [8.231, 1.885, 4.373], [5.505, 0.407, 6.122], [2.975, 11.703, 6.62], [12.753, 8.143, 9.497], [1.792, 5.681, 10.079], [3.362, 2.274, 12.985], [5.984, 8.451, 7.675], [4.464, 4.348, 0.919], [2.036, 0.677, 10.983], [0.066, 12.646, 13.181], [14.401, 11.996, 9.512], [0.32, 8.597, 12.867], [10.057, 7.646, 0.904], [10.593, 5.371, 4.995], [11.173, 10.755, 12.417], [2.696, 8.144, 6.641], [6.645, 11.598, 5.453], [7.362, 4.591, 7.655], [13.75, 6.18, 3.203], [10.551, 11.88, 8.351], [9.043, 5.165, 1.535], [2.645, 6.041, 14.045], [6.932, 6.261, 12.651], [4.294, 13.434, 2.546], [5.697, 7.611, 2.76], [10.257, 9.326, 6.502], [5.928, 3.836, 3.96], [11.337, 14.081, 10.117], [12.162, 11.208, 3.774]]}}, "run_times": ["melt and quench on a learned NEP in LAMMPS, and an anneal on PET-MAD-S 1.6, 6 runs (100 atoms): 776 to 1,273 s each on 4 vCPUs (AMD EPYC, Intel Xeon).", "r²SCAN+rVV10 relaxation in VASP, 6 runs (100 atoms): 326 to 850 s each on 16 vCPUs (AMD EPYC, Intel Xeon).", "r²SCAN response to a field in VASP, 4 runs (100 atoms): 1,393 to 4,771 s each on 16 vCPUs (AMD EPYC, Intel Xeon).", "r²SCAN+rVV10 force constants in VASP, 4 runs (100 atoms): 413 to 790 s each on 16 vCPUs (AMD EPYC).", "r²SCAN+rVV10 elastic constants in VASP, 6 runs (100 atoms): 723 to 913 s each on 16 vCPUs (AMD EPYC, Intel Xeon).", "HSE06 levels in VASP, 4 runs (100 atoms): 193 to 271 s each on 16 vCPUs (AMD EPYC).", "r²SCAN optical spectrum in VASP, 4 runs (100 atoms): 346 to 412 s each on 16 vCPUs (AMD EPYC, Intel Xeon)."]}